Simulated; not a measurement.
{"formula": "CsCdPuS3", "space_group": "Cmcm", "property": "band gap", "method": {"name": "HSE06, without phonons or spin–orbit coupling", "program": "dft", "known_error": "We have no test on such magnets, and in our tests on four magnetic dioxides of actinides HSE06 missed the measured gap by 0.3 eV on average."}, "notes": ["The least direct gap is taken within one spin.", "Spin–orbit coupling, which is left out, splits a partly filled f shell, and may change this gap markedly.", "Coordinates of k are in the reciprocal axes of the conventional cell.", "The remaining notes are on the crystal's structure and ground state.", "A partly filled 5f shell has several states in r²SCAN, and a calculation can end in one that is up to 0.1 eV per atom above the lowest, with another gap and another ranking of the magnetic orders.", "r²SCAN puts the filled 5f levels of plutonium too high and the empty ones too low, so the real gap may be much wider than r²SCAN's.", "r²SCAN+rVV10 can choose the wrong magnetic order, or give one to a crystal that really has none."], "caution": "The crystal's structure or ground state is in some doubt; see the notes after the results.", "structure": {"cell": {"a": 4.204, "b": 15.216, "c": 10.927}, "sites": [["Cs", "4c", 0, 0.2607, 0.25], ["Cd", "4c", 0, 0.5428, 0.25], ["Pu", "4a", 0, 0, 0], ["S", "4c", 0, 0.9438, 0.25], ["S", "8f", 0, 0.3813, 0.5489]], "relaxed_in": "r²SCAN+rVV10", "starting_structure": "a calculated one from the Alexandria database"}, "values": {"band_gap_eV": 2.35, "gap_type": "indirect", "valence_top_at": "Γ", "conduction_bottom_at": "zone-boundary point k = (0.5, 0.5, 0)", "least_direct_gap_eV": 2.68, "least_direct_gap_at": "Γ", "band_gap_with_spin_orbit_eV": null}, "ground_state": {"method": "r²SCAN+rVV10", "program": "dft", "energy_above_hull_meV_per_atom": 1, "band_gap_eV": 0.55, "band_gap_with_spin_orbit_eV": 0.49, "magnetic_order": "ferromagnetic", "kind_of_order_is_decided_in_this_method": false}, "notes_on_the_results": {"notes": ["Both edges belong to the majority spin.", "HSE06 with spin–orbit coupling isn't set up here for magnets. The change that the coupling makes in r²SCAN+rVV10 would leave a gap of 2.29 eV, but what it does to this partly filled shell there needn't hold in HSE06.", "The remaining notes are on the crystal's structure and ground state.", "The ground state's moments on plutonium are the spins alone, without the orbital moments that spin–orbit coupling brings. The real moments on plutonium, and their order, may be quite different, or they may vanish.", "The magnetic order is undecided, since the lowest states are too close to rank with confidence."]}, "run_times": {"this_property": ["HSE06 single point with band energies, with its SCF unconverged, 2 runs (12 atoms, 24 k-points, bands at 4 k-points, spin-polarised): 1.9 to 2.0 min each on 16 vCPUs (Intel Xeon).", "PBEsol+U single point, 2 runs (12 atoms, 10 k-points, spin-polarised): 24 to 50 s each on 4 vCPUs (Intel Xeon).", "PBEsol+U search for the lowest filling of the orbitals (12 atoms, 10 k-points, spin-polarised, light settings): 1.9 min on 4 vCPUs (Intel Xeon).", "HSE06 single point with band energies (12 atoms, 24 k-points, bands at 4 k-points, spin-polarised): 8.4 min on 16 vCPUs (Intel Xeon).", "Together these used 3.5 vCPU-hours."]}}